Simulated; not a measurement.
{"series": "Ir adatoms on Rh(111), with a pseudomorphic cap beneath them", "what_changes": "the cap", "about": "These values are gathered from the members' own records, and the series may have further members that aren't given here. A pair of members is compared in the methods that have both. The methods disagree on it if two put it in opposite orders, each by more than any stated margin, and it's otherwise too close to tell if one is within that margin. Signs are counted likewise. A percentage is null where the mean size is within the margin. Agreement between methods doesn't show that they're right.", "quantities": [{"quantity": "barrier for hopping, in the easiest direction, in eV", "methods_and_checks": [{"for": ["none"], "about": "Plane-wave PAW in the DFT code. Sites and paths were searched on a learned potential that was corrected to each member's first method, and were converged in every semilocal one, while any hybrid's values are single points. A barrier for hopping is the highest saddle on the lowest route that was found from the adatom's lowest site to a copy of it, less that site's energy. On flat faces, mostly of metals, r²SCAN+rVV10's barriers have a median error of 26% against 87 measurements, which misses our mark of 20%."}, {"for": ["1 Ir layer", "2 Ir layers"], "about": "Plane-wave PAW in the DFT code. Sites and paths were searched on a learned potential that was corrected to each member's first method, and were converged in every semilocal one, while any hybrid's values are single points. A barrier for hopping is the highest saddle on the lowest route that was found from the adatom's lowest site to a copy of it, less that site's energy. On flat faces, mostly of metals, r²SCAN+rVV10's barriers have a median error of 26% against 87 measurements, which misses our mark of 20%. No strained, capped, alloyed or partly covered metal was among them."}], "members": [{"member": "none", "note": "Its own record lists a doubt.", "PBEsol": 0.222, "r²SCAN+rVV10": 0.197, "RPBE": 0.204}, {"member": "1 Ir layer", "note": "Its own record lists a doubt.", "PBEsol": 0.357, "r²SCAN+rVV10": 0.321, "RPBE": 0.365}, {"member": "2 Ir layers", "note": "Its own record lists a doubt.", "PBEsol": 0.324, "r²SCAN+rVV10": 0.309, "RPBE": 0.314}], "agreement": {"margin": 0.02, "all methods": {"on_each_member's_sign": {"agree": 3, "disagree": 0}, "on_each_pair's_order": {"agree": 2, "disagree": 0, "too_close_to_tell": 1}}, "r²SCAN+rVV10 against PBEsol": {"on_each_member's_sign": {"agree": 3, "disagree": 0}, "on_each_pair's_order": {"agree": 2, "disagree": 0, "too_close_to_tell": 1}, "mean_difference": -0.0253, "mean_absolute_difference_as_percent_of_the_mean_size": 8.4, "mean_absolute_difference_in_changes_between_members_as_percent_of_their_mean_size": 15.6}, "RPBE against PBEsol": {"on_each_member's_sign": {"agree": 3, "disagree": 0}, "on_each_pair's_order": {"agree": 3, "disagree": 0}, "mean_difference": -0.00667, "mean_absolute_difference_as_percent_of_the_mean_size": 4.0, "mean_absolute_difference_in_changes_between_members_as_percent_of_their_mean_size": 19.3}}}, {"quantity": "adsorption energy, in eV", "methods_and_checks": ["Plane-wave PAW in the DFT code. Sites and paths were searched on a learned potential that was corrected to each member's first method, and were converged in every semilocal one, while any hybrid's values are single points. An adsorption energy is from the clean slab and the free atom, and is negative where the atom binds. Against 26 measured adsorption energies of metal atoms, nearly all on metals, r²SCAN+rVV10's median error is 26% (0.53 eV; always guessing the measured median gives 15%), and it binds too strongly in 21. That misses our mark of 10%."], "members": [{"member": "none", "note": "Its own record lists a doubt.", "PBEsol": -5.854, "r²SCAN+rVV10": -5.158, "RPBE": -4.447}, {"member": "1 Ir layer", "note": "Its own record lists a doubt.", "PBEsol": -6.114, "r²SCAN+rVV10": -5.436, "RPBE": -4.829}, {"member": "2 Ir layers", "note": "Its own record lists a doubt.", "PBEsol": -6.121, "r²SCAN+rVV10": -5.428, "RPBE": -4.786}], "agreement": {"margin": 0.02, "all methods": {"on_each_member's_sign": {"agree": 3, "disagree": 0}, "on_each_pair's_order": {"agree": 2, "disagree": 0, "too_close_to_tell": 1}}, "r²SCAN+rVV10 against PBEsol": {"on_each_member's_sign": {"agree": 3, "disagree": 0}, "on_each_pair's_order": {"agree": 2, "disagree": 0, "too_close_to_tell": 1}, "mean_difference": 0.689, "mean_absolute_difference_as_percent_of_the_mean_size": 11.4, "mean_absolute_difference_in_changes_between_members_as_percent_of_their_mean_size": 6.7}, "RPBE against PBEsol": {"on_each_member's_sign": {"agree": 3, "disagree": 0}, "on_each_pair's_order": {"agree": 2, "disagree": 0, "too_close_to_tell": 1}, "mean_difference": 1.34, "mean_absolute_difference_as_percent_of_the_mean_size": 22.3, "mean_absolute_difference_in_changes_between_members_as_percent_of_their_mean_size": 45.7}}}]}